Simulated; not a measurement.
{"formula": "Ba2H3Br", "space_group": "P-3m1", "property": "lattice thermal conductivity", "of": {"temperature_K": 600}, "method": {"name": "the phonons' Boltzmann equation with three-phonon, four-phonon and isotope scattering, and wave-like tunnelling between branches, on forces from r²SCAN", "program": "The DFT code, phono3py 4.13 and FourPhonon 1.3, with our own scripts for the force constants", "known_error": "In our tests near 300 K, some in PBEsol, crystals that were too anharmonic for this method or had imaginary modes came out at 0.3 to 4 times the measured value."}, "notes": ["Wavevectors q are in the reciprocal axes of the conventional cell.", "The remaining notes are on the crystal's structure and ground state.", "The gap in r²SCAN is typically 20 to 30% too narrow, by our tests."], "caution": "Some of these results are doubtful; see the notes after them.", "structure": {"cell": {"a": 4.457, "c": 7.623}, "sites": [["Ba", "2d", "1/3", "2/3", 0.1967], ["H", "1a", 0, 0, 0], ["H", "2d", "1/3", "2/3", 0.8481], ["Br", "1b", 0, 0, 0.5]], "relaxed_in": "r²SCAN", "starting_structure": "a measured one from the Crystallography Open Database"}, "values": {"conductivity_W_per_m_K": null}, "ground_state": {"method": "r²SCAN", "program": "dft", "energy_above_hull_meV_per_atom": 0, "magnetic_order": "none"}, "notes_on_the_results": {"notes": ["The conductivity isn't settled, since at 600 K the calculated widths of its phonons are on average 12.3% of their frequencies, and we trust this perturbation theory only up to 8%. Without four-phonon scattering, whose calculated rates are unsure once they are so high, the mean width would be 7.2%. The fitted force constants give no imaginary phonon.", "The solution itself came to 1.23 W/(m K), as a mean over directions. That and the figures below may be far off, and count as no values. In our tests, crystals that were too anharmonic mostly came out at 0.4 to 0.9 times their measured conductivities, but CuI at 4 times. The force constants were fitted to the forces in 124 randomly displaced supercells, with Born charges found by perturbation theory with r²SCAN.", "By direction, the solution came to 1.31 W/(m K) in the plane of a and b, and 1.07 along c.", "The heat capacity is 1.67 MJ/(m³ K). In displacements as large as classical thermal motion's, the cubic forces are 29% of the harmonic ones. The strongest bonds set that figure, which says little of a loosely held atom. Over all the modes, most of which carry little heat, the phonons' widths are on average 12.3% of their frequencies, and would be 7.2% without four-phonon scattering. Four-phonon collisions make 30% of the scattering of those that carry the heat.", "Half of the heat is carried by phonons below 55 cm⁻¹, and nine tenths below 105, in a spectrum that reaches 994 and whose widest gap runs from 141 to 460. Half is carried by free paths of over 4.7 nm, in modes that hold 4.7% of the heat capacity. Half is carried by phonons that are faster than 1.7 km/s, and half by those that live longer than 2.9 ps. These medians follow whichever modes still carry the heat, so more scattering can raise them.", "By frequency, in steps of 100 cm⁻¹ from zero, the shares of the heat are 89, 4, 0, 0, 0 and 2%, with 5% above 600. By branch, counted from the lowest at each wavevector, the first 6 carry 20, 25, 24, 10, 6 and 2%, and the other 12 together 14%.", "These are the 8 modes with the largest shares of the heat on this mesh of 2,025 wavevectors, each with its number of equivalent wavevectors, its frequency, speed and lifetime, and their joint share: branch 3 at q = (1/15, 0, 0), ×6, 22 cm⁻¹, 3.8 km/s, 6.1 ps, 1.6%; branch 2 at q = (1/15, 0, 1/9), ×6, 15 cm⁻¹, 2.0 km/s, 22 ps, 1.4%; branch 3 at q = (0, 0, 1/9), ×2, 16 cm⁻¹, 3.3 km/s, 22 ps, 1.4%; branch 3 at q = (0, 1/15, 1/9), ×6, 24 cm⁻¹, 3.1 km/s, 8.0 ps, 1.2%; branch 3 at q = (1/15, 1/15, 1/9), ×12, 40 cm⁻¹, 3.4 km/s, 3.7 ps, 1.1%; branch 2 at q = (1/15, 0, 0), ×6, 12 cm⁻¹, 2.3 km/s, 11 ps, 1.1%; branch 1 at q = (0, 1/15, 1/9), ×6, 16 cm⁻¹, 2.2 km/s, 11 ps, 0.8%; branch 1 at q = (1/15, 0, 0), ×6, 11 cm⁻¹, 2.1 km/s, 10 ps, 0.8%. The modes nearest Γ also stand for the longer waves that the mesh misses, so their shares, and those of the lowest frequencies, depend on the mesh. The four-phonon rates are sampled at random, so the lifetime and share of a mode that is scattered mostly that way can be far off.", "It would be 57% higher without four-phonon scattering, the same with one isotope of each element, and the same by relaxation times. Tunnelling between modes gives 25% of it, or 0.31 W/(m K), which is left out of the shares of the heat above. Our own correction for the longest sound waves, which phono3py's mesh samples poorly, gives 4% of the conductivity. In grains of 100 nm, whose walls scatter every phonon, it is 1.16 W/(m K), or 94% as much. That includes 0.31 W/(m K) of tunnelling, which was calculated again with the walls' scattering added to the modes' widths. Of the heat in those grains, tunnelling aside, half is carried below 57 cm⁻¹ and nine tenths below 116, and the lowest three branches carry 68%. With tunnelling, the conductivity within such a grain is 1.25 W/(m K) along a, 1.25 along b and 0.98 along c. Tunnelling isn't calculated again for the mean values without four-phonon scattering and with one isotope of each element, but is held at 0.31 W/(m K).", "By the fitted force constants, the lowest optical mode at Γ is 70 cm⁻¹, moving the atoms mostly perpendicular to c, with 100% of its kinetic energy on Ba; and the lowest mode of the waves that double the cell, at A, is 39 cm⁻¹, moving the atoms mostly perpendicular to c, with 99% of its kinetic energy on Ba. Under 40 cm⁻¹ the fit can be off by tens of cm⁻¹, and can hide a weak instability. A mode can be low because its atoms are heavy, so these shares needn't show which atom is held most loosely.", "At 600 K its phonons are strongly damped. Heat then also shifts their frequencies, which is left out, and can change the value by a third or more. Hydrogen's zero-point motion is large, and its effect on the force constants is left out. In our test, r²SCAN gave LiH 1.5 times its measured conductivity, and NaH 3 times a pressed pellet's.", "A separate calculation of its harmonic spectrum, by frozen waves, found no imaginary mode at its own wavevectors."]}, "run_times": {"this_property": ["Drawing of randomly displaced supercells: 2 s on 4 vCPUs (AMD EPYC).", "r²SCAN single point, 128 runs: from 7 s (18 atoms, 2×2×2 k-mesh) to 16 s (24 atoms, 12 k-points) on 4 vCPUs (AMD EPYC), summing to 24 min.", "r²SCAN DFPT permittivity and Born charges with their ground state (6 atoms, 75 k-points, further k-points of its own for the field's response): 18 s on 4 vCPUs (AMD EPYC).", "phono3py and FourPhonon, phonon Boltzmann transport with three-phonon scattering and randomly sampled four-phonon processes, after a fit of force constants to given forces (6 atoms, 2,025 three-phonon q-points): 1.8 min on 16 vCPUs (AMD EPYC).", "Together these used 2.1 vCPU-hours."]}}